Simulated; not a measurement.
{"formula": "Bi2PaMoO8", "space_group": "Cmmm", "property": "electric field gradients and quadrupole couplings", "method": {"name": "r²SCAN", "program": "dft", "known_error": "In our tests on 74 crystals, none a known magnet or with a U, 83 quadrupole couplings lay typically 10% from the measured ones, but small ones can be far off, and in four salts with nearly degenerate d orbitals Fe's Mössbauer splittings were mostly 1.6 to 3 times too large."}, "notes": ["The gradients are for atoms at rest. Vzz is the tensor's principal value of largest size. A coupling is the size of eQVzz/h, for the isotope's tabulated quadrupole moment Q (Stone, IAEA, INDC(NDS)-0833, 2021, and for Bi arXiv:2503.19488). A site's number counts its element's sites in the structure's order. The gradients are calculated with harder PAW data than usual, which can change the gradients at elements other than Bi by about a tenth.", "Spin–orbit coupling is left out, which can move the gradients at and beside Bi and Pa. In our tests it moved some heavy elements' by next to nothing, and Bi's in Bi₂Se₃ by over half.", "The gradients are those of the magnetic state, whose order, uneven filling of the orbitals or slight distortion can give a site a gradient or an asymmetry that the structure's symmetry forbids. Where it makes a site's atoms differ, the largest is given. An NQR line leaves out the hyperfine field of that order, which would split it.", "The remaining notes are on the crystal's structure and ground state.", "Few compounds of Pa have been made, so a missing competing phase is likelier than usual.", "With spin–orbit coupling a gap in r²SCAN is usually too narrow, so it needn't be nearer the real one than the gap without.", "r²SCAN can choose the wrong magnetic order, or give one to a crystal that really has none."], "caution": "Some of these results are doubtful; see the notes after them.", "values": {"sites": {"Bi": {"Vzz_1e21_V_per_m2": -19.9, "asymmetry": 0.13, "Vzz_axis": "along c", "isotope": "209Bi", "quadrupole_coupling_size_MHz": 203, "highest_NQR_line_MHz": 33.7}, "Pa": {"Vzz_1e21_V_per_m2": null}, "Mo": {"Vzz_1e21_V_per_m2": -20.6, "asymmetry": 0.23, "isotope": "95Mo", "quadrupole_coupling_size_MHz": 11.0, "highest_NQR_line_MHz": 3.26}, "O1": {"Vzz_1e21_V_per_m2": -4.27, "asymmetry": 0.33, "isotope": "17O", "quadrupole_coupling_size_MHz": 2.65, "highest_NQR_line_MHz": 0.778}, "O2": {"Vzz_1e21_V_per_m2": -1.75, "asymmetry": 1.0, "isotope": "17O", "quadrupole_coupling_size_MHz": 1.08, "highest_NQR_line_MHz": 0.286}, "O3": {"Vzz_1e21_V_per_m2": 4.64, "asymmetry": 0.93, "isotope": "17O", "quadrupole_coupling_size_MHz": 2.87, "highest_NQR_line_MHz": 0.767}}}, "structure": {"cell": {"a": 7.361, "b": 7.333, "c": 6.738}, "sites": [["Bi", "4k", 0, 0, 0.255], ["Pa", "2b", 0.5, 0, 0], ["Mo", "2c", 0.5, 0, 0.5], ["O", "4g", 0.1952, 0, 0], ["O", "4h", 0.2513, 0, 0.5], ["O", "8n", 0, 0.3217, 0.2571]], "relaxed_in": "r²SCAN", "starting_structure": "a calculated one from the Alexandria database"}, "ground_state": {"method": "r²SCAN", "program": "dft", "energy_above_hull_meV_per_atom": 141, "magnetic_order": "antiferromagnetic"}, "notes_on_the_results": {"notes": ["In 10²¹ V/m², Vzz comes out as +58.0 (asymmetry 0.81) at Pa. That isn't given as a value, since the f shell may be partly filled, and this calculation can't be relied on for which of its orbitals are filled.", "By Löwdin's projections, Bi's p orbital along the axis of Vzz holds 0.55 electrons, and the two across it 0.50 each on average. These counts move charge from anions to cations, so they compare only between sites with like neighbours, and to about 0.03 electron. In our tests an imbalance of under 0.2 electron followed the gradient poorly.", "Where the asymmetry is near 1, Vzz's sign and axis say little.", "The remaining notes are on the crystal's structure and ground state.", "Without a U, the gap in r²SCAN of a compound with moments on an open d shell can be several times too narrow."]}, "run_times": {"this_property": ["r²SCAN single point with electric field gradients (24 atoms, 108 k-points, spin-polarised, 800 eV cutoff): 69 s on 16 vCPUs (Intel Xeon).", "r²SCAN single point (24 atoms, 108 k-points, spin-polarised): 62 s on 16 vCPUs (Intel Xeon).", "Together these used 35 vCPU-minutes."]}}